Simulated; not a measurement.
{"formula": "MnTiTe4", "space_group": "C2/m", "property": "magnetic ground state among collinear orders", "method": {"name": "r²SCAN+rVV10", "program": "dft", "known_error": "On metals of V to Ni other than oxides and halides in our tests, it told rightly whether a magnet has a net moment or is an antiferromagnet in 82 of 96, made strong magnets' net moments 14% too large on average, and gave moments to 13 of 22 that have no magnetic order. Its competing phases and elements may have used any of our builds. Put on one zero, their energies agreed within 0.13 meV per atom in nine of ten, but about one magnetic run in fifty ended in another state."}, "notes": ["The moments are spins alone, and a site's is that within a sphere whose radius is about 0.4 of its atom's shortest bond.", "A label such as Te1 counts that element's sites, in the structure's order.", "The values with spin–orbit coupling rest on a further run, with no atom moved and the spins started along c. All the others leave it out.", "The polarisation is averaged over about 0.1 eV.", "Moments that are too large can reverse the polarisation's sign, as they do in iron.", "In our tests, without rVV10, r²SCAN made most magnetic metals' net moments too large, a few by over half. A weak moment can be several times too large, and even a large one may not be real."], "caution": "Some of these results are doubtful; see the notes after them.", "structure": {"cell": {"a": 14.303, "b": 3.859, "c": 6.607, "beta": 117.13}, "sites": [["Mn", "2a", 0, 0, 0], ["Ti", "2d", 0, 0.5, 0.5], ["Te", "4i", 0.1276, 0, 0.4558], ["Te", "4i", 0.3728, 0, 0.0393]], "relaxed_in": "r²SCAN+rVV10", "starting_structure": "a calculated one from the Alexandria database"}, "values": {"magnetic_order": "ferromagnetic", "kind_of_order_is_decided_in_this_method": true, "net_moment_μB_per_formula_unit": 3.42, "magnetisation_T": 0.25, "site_moments_μB": {"Mn": 3.69, "Ti": 0.21, "Te1": -0.08, "Te2": -0.13}, "spin_polarisation_at_fermi_level_percent": 56, "with_spin_orbit": {"sizes_of_spin_moments_μB": {"Mn": 3.7, "Ti": 0.2}, "net_spin_moment_μB_per_formula_unit": 3.43}, "without_it_on_the_same_k_points": {"sizes_of_spin_moments_μB": {"Mn": 3.68, "Ti": 0.16}, "net_spin_moment_μB_per_formula_unit": 3.31}, "list_of_orders": [{"order": "parallel spins", "energy_meV_per_magnetic_atom": 0}, {"order": "spins opposed in none of the Mn–Mn pairs at 3.85 Å, half at 6.63 Å and 1/4 at 7.43 Å", "energy_meV_per_magnetic_atom": 19.3}, {"order": "spins opposed in none of the Mn–Mn pairs at 3.85 Å, all at 6.63 Å and half at 7.43 Å", "energy_meV_per_magnetic_atom": 36}, {"order": "spins opposed in none of the Mn–Mn pairs at 3.85 Å, none at 6.63 Å and all at 7.43 Å", "energy_meV_per_magnetic_atom": 40}, {"order": "spins opposed in all of the Mn–Mn pairs at 3.85 Å, all at 6.63 Å and half at 7.43 Å", "energy_meV_per_magnetic_atom": 65}]}, "ground_state": {"method": "r²SCAN+rVV10", "program": "dft", "energy_above_hull_meV_per_atom": 26}, "notes_on_the_results": {"notes": ["By their coarse meshes of k-points, the list's energies can be several meV off.", "Another structure of this formula, one built by analogy with a form of TiTaTe₄, in space group P-3m1, lies 12 meV per atom below the crystal.", "This is the lowest state found from 11 collinear starts. The list's distances and energies, per Mn, are from rougher runs with fewer k-points, on the structure relaxed from parallel spins. With the two compared states relaxed and with the full k-points, the best other state of short period (spins opposed in none of the pairs at 3.85 Å, all at 6.63 Å and half at 7.43 Å) lies 30 meV per Mn higher. An order that turns over less often, as with two layers up and two down, or unevenly, as with one spin in four, lies closer to parallel spins, at +22 meV per Mn with the full k-points, but isn't counted as the best other state. The list leaves out further states, from +80 up."]}}